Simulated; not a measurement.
{"formula": "Tl2MnTe3O12", "space_group": "R-3m", "property": "relaxed structure and formation energy", "method": {"name": "r²SCAN", "program": "our DFT code", "known_error": "On oxides and halides in our tests, it missed measured formation enthalpies by 0.07 eV per atom and volumes by 1% on average. Its competing phases and elements may have used any of our builds. Put on one zero, their energies agreed within 0.13 meV per atom in nine of ten, but about one magnetic run in fifty ended in another state."}, "notes": ["A learned potential took the relaxation's first steps, and DFT finished it. No distortion of lower symmetry was looked for, except any that an order of spins or orbitals brings, so the crystal may be unstable against one.", "The values with spin–orbit coupling rest on a further run, with no atom moved and the spins started along c. All the others leave it out. In our tests on six compounds, our DFT code and VASP differed by 0.01 eV per atom on average in the coupling's effect on the formation energy.", "The hull is built from a list of measured and predicted phases of these elements, in the same method. Most of those were relaxed by a learned potential and then loosely by DFT, which in a few left the potential's cell as it was.", "In our tests the cohesive energies of 22 transition metals missed by 0.4 eV per atom on average, and a compound carries its elements' errors in proportion.", "Without spin–orbit coupling, which lowers free atoms of Tl, Pb, Bi and Po, the cohesive energy is too high.", "A label such as O1 counts that element's sites, in the structure's order.", "Our list of phases has no other structure of this formula, so none was compared.", "Its gap is called direct or indirect in the zone of the magnetic cell, which is twice as large as the crystal's primitive cell and folds its bands.", "r²SCAN can choose the wrong magnetic order, or give one to a crystal that really has none."], "caution": "Some of these results are doubtful; see the notes after them.", "values": {"formation_energy_eV_per_atom": -1.204, "energy_above_hull_meV_per_atom": 0, "cohesive_energy_eV_per_atom": 3.89, "band_gap_eV": 2.07, "gap_is_direct": false, "least_direct_gap_eV": 2.17, "density_g_per_cm3": 6.87, "volume_Å3_per_atom": 13.94, "magnetic_order": "antiferromagnetic", "kind_of_order_is_decided_in_this_method": true, "net_moment_μB_per_formula_unit": 0.0, "formation_energy_with_spin_orbit_eV_per_atom": -1.17, "band_gap_with_spin_orbit_eV": 2.07, "dimensions_of_bonding": 3, "is_polar": false, "nearest_neighbours_Å": {"Mn–O": 1.88, "Te–O": 1.88, "Tl–O": 2.98}, "neighbours": {"Tl": "9 O (3 at 2.98, 3 at 3.09 and 3 at 3.32 Å) [9 more O at 3.64 to 3.74 Å]", "Mn": "6 O at 1.88 Å [MnO₆ octahedron, angles 87 to 93°]", "Te": "6 O (2 at 1.88 and 4 at 1.94 Å) [TeO₆ octahedron, angles 86 to 94°]", "O1": "1 Te at 1.88 Å, 1 Mn at 1.88 Å (Te–O–Mn 138°) and 1 Tl at 2.98 Å", "O2": "2 Te at 1.94 Å (134° apart) and 2 Tl at 3.09 and 3.32 Å"}, "lowest_mixture_of_other_formulas": [{"formula": "TlTe2O6", "space_group": "C2/m", "share_of_atoms": 0.667, "formation_energy_eV_per_atom": -1.019, "structure_is_by_analogy": true}, {"formula": "MnO2", "space_group": "P4_2/mnm", "share_of_atoms": 0.167, "formation_energy_eV_per_atom": -2.008, "structure_is_from": "the Materials Project"}, {"formula": "Tl2TeO6", "space_group": "P321", "share_of_atoms": 0.167, "formation_energy_eV_per_atom": -0.948, "structure_is_from": "the Materials Project"}], "energy_above_that_mixture_meV_per_atom": -32}, "structure": {"cell": {"a": 7.149, "c": 17.007}, "sites": [["Tl", "6c", 0, 0, 0.365], ["Mn", "3a", 0, 0, 0], ["Te", "9d", 0.5, 0, 0.5], ["O", "18h", 0.1279, 0.8721, 0.9401], ["O", "18h", 0.1311, 0.8689, 0.1949]], "relaxed_in": "r²SCAN", "before_relaxation": {"source": "a guess, made by putting other elements into another crystal's structure, and relaxing or resizing it with learned potentials", "space_group": "R-3m", "cell": {"a": 7.15, "c": 17.008}, "sites": [["Tl", "6c", 0, 0, 0.3624], ["Mn", "3a", 0, 0, 0], ["Te", "9d", 0.5, 0, 0.5], ["O", "18h", 0.128, 0.872, 0.9402], ["O", "18h", 0.1306, 0.8694, 0.1951]]}}, "notes_on_the_results": {"notes": ["Through its 9 O, Tl shares faces with 3 Te, edges with 3 Tl, and corners with 3 Mn and 6 Te. Through its 6 O, Mn shares corners with 6 Tl and 6 Te. Through its 6 O, Te shares faces with 2 Tl, and corners with 4 Tl, 2 Mn and 4 Te (Te–O–Te 134°).", "The formation energy is relative to hcp Tl, antiferromagnetic δ-Mn (lower in r²SCAN than its usual form), trigonal Te and O₂ molecules.", "The relaxed crystal is itself among the listed phases, one built by analogy with a form of Tl₂TiTe₃O₁₂.", "The spins lie 7.0 Å or more apart and hardly couple, so they would be paramagnetic at all but the lowest temperatures.", "Without a U, the gap in r²SCAN of a compound with moments on an open d shell can be several times too narrow."]}, "run_times": {"relaxation_and_ground_state": ["The learned potential PET-OMat, first guess at the structure, which DFT may not use (18 atoms): 7 s on 4 vCPUs (AMD EPYC).", "Our DFT code, r²SCAN single point, 5 runs: from 7 s (18 atoms, 3×3×3 k-mesh, light settings) to 35 s (36 atoms, 16 k-points, spin-polarised, light settings) on 4 vCPUs (Intel Xeon), summing to 96 s.", "Our DFT code, r²SCAN single point, 2 runs (36 atoms, 16 k-points, spin-polarised, light settings): 15 to 17 s each on 16 vCPUs (Intel Xeon).", "Our DFT code, r²SCAN relaxation, 3 runs (spin-polarised): from 12 s (18 atoms, 50 k-points, 6 steps) to 27 s (36 atoms, 98 k-points, 2 steps) on 16 vCPUs (Intel Xeon), summing to 55 s.", "Our DFT code, r²SCAN single point with band energies, 4 runs (36 atoms, spin-polarised): from 15 s (16 k-points, bands at 8 k-points) to 73 s (98 k-points, bands at 35 k-points) on 16 vCPUs (Intel Xeon), summing to 2.6 min.", "Our DFT code, r²SCAN+SOC single point with band energies (36 atoms, 16 k-points, bands at 8 k-points): 29 s on 16 vCPUs (Intel Xeon).", "Together these used 79 vCPU-minutes."]}}